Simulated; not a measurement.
{"formula": "KEuGeS4", "space_group": "P2_1", "property": "relaxed structure and ground state", "method": {"name": "vdW-DF2", "program": "VASP 6.6.1", "in_general": "The crystal is relaxed with density functional theory in VASP, a plane-wave PAW code, using vdW-DF2, a nonlocal van der Waals functional, with spin. DFT starts from a learned potential's guess (PET-MAD or PET-OMat) where that lies near the starting structure, and from the starting structure too where the guess goes far. A few collinear magnetic orders are tried wherever a moment survives, and the relaxation keeps the starting symmetry unless such an order lowers it. All this is at 0 K, for perfectly ordered crystals, without zero-point energy, spin–orbit coupling or a Hubbard U. VASP gives the energies, forces and stresses, and our own optimiser moves the atoms and the cell, with the stress corrected for the finite cutoff.", "caveats": ["The ground state's runs didn't search the filling of the open d or f shell, so a state of lower energy, perhaps with a gap, may have been missed."]}, "caution": "Some of these results are doubtful; see the notes after them.", "structure": {"cell": {"a": 6.885, "b": 6.917, "c": 8.688, "beta": 107.53}, "sites": [["K", "2a", 0.2305, 0, 0.4351], ["Eu", "2a", 0.2671, 0.9752, 0.9423], ["Ge", "2a", 0.28, 0.5219, 0.1871], ["S", "2a", 0.0736, 0.5812, 0.9311], ["S", "2a", 0.0793, 0.5297, 0.3494], ["S", "2a", 0.4762, 0.2569, 0.7667], ["S", "2a", 0.475, 0.2505, 0.2142]], "relaxed_in": "vdW-DF2", "starting_structure": "a measured one from the Crystallography Open Database", "before_relaxation": {"space_group": "P2_1", "cell": {"a": 6.51, "b": 6.649, "c": 8.603, "beta": 107.8}, "sites": [["K", "2a", 0.2329, 0, 0.4361], ["Eu", "2a", 0.2698, 0.9822, 0.9475], ["Ge", "2a", 0.2792, 0.5165, 0.1792], ["S", "2a", 0.0729, 0.5746, 0.927], ["S", "2a", 0.0792, 0.5187, 0.3411], ["S", "2a", 0.4741, 0.2554, 0.7753], ["S", "2a", 0.4843, 0.2459, 0.2084]]}}, "values": {"volume_Å3_per_atom": 28.18, "density_g_per_cm3": 3.3, "formation_energy_eV_per_atom": -1.236, "band_gap_eV": 0.0, "magnetic_order": "ferromagnetic", "net_spin_moment_μB_per_formula_unit": 6.0, "largest_atomic_spin_moment_μB": 6.42}, "measured": ["Measured at 167 K: a = 6.510 Å, b = 6.649 Å, c = 8.603 Å and β = 107.80° (Evenson and Dorhout, Inorganic Chemistry, 2001; COD 4319635). The relaxed volume is 11.3% larger. In the measured cell, the relaxed fractional coordinates put every atom within 0.09 Å of its measured place."], "notes_on_the_results": {"notes": ["Relaxed KEuGeS₄: space group P2_1, 14 atoms in the primitive cell, 28.18 Å³ per atom, 3.30 g/cm³", "Neighbours: K has 8 S at 3.24 to 3.82 Å [1 more S at 4.56 Å]. Eu has 7 S at 2.93 to 3.09 Å. Ge has 4 S (1 at 2.25, 2 at 2.28 and 1 at 2.29 Å) [GeS₄ tetrahedron, angles 101 to 115°]. S1 has 1 Ge at 2.29 Å, 2 Eu at 2.97 and 3.02 Å and 1 K at 3.29 Å. S2 has 1 Ge at 2.25 Å, 1 Eu at 2.93 Å and 3 K (1 at 3.24, 1 at 3.43 and 1 at 3.82 Å). S3 and S4 have 1 Ge at 2.28 Å, 2 Eu at 2.98 to 3.09 Å and 2 K at 3.37 to 3.56 Å. The shortest Eu–Ge distance is 3.61 Å and K–Ge 3.94 Å.", "Formation energy: −1.236 eV per atom, from bcc K (space group Im-3m), bcc Eu (space group Im-3m, antiferromagnetic in vdW-DF2), Ge (space group Fd-3m) and orthorhombic S₈ (space group Fddd).", "Magnetism: undecided, since the lowest states are too close to rank with confidence. One has opposed spins and no net moment, and the results here are for another, which is ferromagnetic, with a net moment of 6.00 μB per formula unit (μ₀M = 0.354 T). The moments within atomic spheres, whose radii are about 0.4 of each atom's shortest bond and so grow with it, are Eu 6.42, S1 −0.09, S2 −0.07, S3 −0.09, S4 −0.08 μB.", "This is the lowest state found from ten collinear starts. On the structure relaxed from parallel spins, rougher runs with fewer k-points give the states these energies in meV per Eu, by the share of Eu–Eu pairs that are opposed: parallel, 0; none at 4.62 Å, none at 5.36 Å and all at 8.22 Å, +2.3; none at 4.62 Å, all at 5.36 Å and none at 8.22 Å, +10.0; half at 4.62 Å, half at 5.36 Å and half at 8.22 Å, +10.9; all at 4.62 Å, none at 5.36 Å and all at 8.22 Å, +12.8. With the full k-points, and relaxed only where that promised a gain, the best other state lies 2.4 meV per Eu higher. The list leaves out further states, from +11.2 up.", "Band gap (vdW-DF2): none, as the valence and conduction bands overlap, by at least 0.08 eV. The density of states at the Fermi level, averaged over about 0.1 eV, is 0.62 per eV per atom. Its spin polarisation is 98%, in favour of the majority spin. It is a half-metal: the minority spin has a gap of 2.35 eV, with the Fermi level 0.09 eV above the gap's lower edge. But vdW-DF2 puts europium's filled 4f states too high, which often closes a gap, and makes what is said of the two spins unreliable. The electrons here nearly fill whole bands, so the real crystal may well be a semiconductor."], "on_the_method": {"caveats": ["The density of states at the Fermi level, averaged over about 0.1 eV, is 0.62 per eV per atom. Its spin polarisation is 98%, in favour of the majority spin. It is a half-metal: the minority spin has a gap of 2.35 eV, with the Fermi level 0.09 eV above the gap's lower edge. But vdW-DF2 puts europium's filled 4f states too high, which often closes a gap, and makes what is said of the two spins unreliable."]}}, "run_times": {"this_calculation": ["VASP, vdW-DF2 single point, 9 runs (14 atoms, spin-polarised): from 3.9 min (60 k-points, light settings) to 9.7 min (120 k-points) on 16 vCPUs, summing to 56 min.", "VASP, vdW-DF2 single point, 9 runs (28 atoms, spin-polarised): from 5.1 min (36 k-points, light settings) to 18 min (60 k-points) on 32 vCPUs, summing to 84 min.", "The learned potential PET-OMat, finite-difference Hessian to precondition DFT's relaxation (14 atoms): 9 s on 4 vCPUs (AMD EPYC).", "VASP, vdW-DF2 relaxation (14 atoms, 60 k-points, spin-polarised, 6 steps): 39 min on 16 vCPUs (AMD EPYC).", "VASP, vdW-DF2 single point with band energies (14 atoms, 120 k-points, bands at 202 k-points, spin-polarised): 22 min on 16 vCPUs (AMD EPYC).", "Together these used 76 vCPU-hours."]}}